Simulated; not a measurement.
{"material": "amorphous SiO₂/largely crystalline HfO₂ with an oxide layer of La", "family": "dipole layers between amorphous silica and largely crystalline hafnia", "design": {"dopant": "La", "codopant": null, "share": 50}, "added_cations_1e14_per_cm2": {"La": 7.26}, "method": "Learned potentials made this structure. NEP89 quenched the two films, and PET-MAD relaxed them, and then, with every mass set to 25 u, melted the middle of the stack at 5000 K, held it at 3200 K for 4.5 ps, cooled it to 1400 K in 9 ps and then to 100 K, and relaxed it. r²SCAN at 500 eV (PAW, Γ point, dipole correction) then relaxed it for up to 12 steps, towards 0.12 eV/Å. Atoms tagged 0 stayed where the potentials put them, and those tagged 2 moved as one body. The undoped stacks' and crystalline oxides' values were calculated beforehand in the DFT code, with the same PAW files. A threshold shift is the vacuum step of a blank, which is the same stack with a layer of HfO₂, less this stack's.", "check_against_measurements": "This method missed its check: for six elements, differences between mean shifts were 0.32 V off, where 0.25 was allowed and predicting no change gives 0.44. That supports a large change's direction, and not its size. The other quantities are unchecked.", "limits": "There is no silicon channel, gate metal or fixed charge, and the layer was put at the interface by hand. The potentials have no explicit long-range electrostatics. PET-MAD's energies favour large dipoles more than r²SCAN's do, so it probably exaggerates differences between layers. The slab's free faces can set its gap. The melt's height is fixed by an assumed volume for each oxide, which the added thickness mostly repeats.", "note": "This is one small glass. Its step scatters from glass to glass by 0.6 to 1.2 V, depending on the layer, so only the mean of many is a prediction. A state's shares are as the DFT code divides it among the atoms, and another division would give other shares.", "zero_of_the_shifts": "The blank only adds HfO₂ to HfO₂, which should shift nothing, yet its vacuum step lies 0.26 ± 0.05 V from that of the stack with no layer, for an unknown cause. So the zero of these shifts is unsure by about that much, and those from the blank were mostly more negative than the measured ones.", "threshold_shift_of_all_cells_V": {"mean": -0.573, "standard_error": 0.06, "cells": 127, "mean_from_the_stack_with_no_layer": -0.309}, "r2SCAN": {"vacuum_step_hafnia_less_silica_eV": -0.375, "slab_gap_eV": 3.739, "highest_filled_state_shares": {"O": 0.95, "Si": 0.01, "Hf": 0.02, "La": 0.02}, "lowest_empty_state_shares": {"O": 0.5, "Si": 0.03, "Hf": 0.18, "La": 0.3}, "threshold_shift_V": -1.628, "largest_force_left_eV_per_angstrom": 0.222, "dopants": {"La": {"effective_coordination_number": 5.22, "oxygen_bond_angstrom": 2.419, "share_of_its_oxygens_on_Si": 0.5, "share_of_its_oxygens_on_Hf": 0.46}}, "Si_O_Si_bridges": 41, "oxygens_on_one_Si": 14, "O_O_bonds": 0}, "structure_from_the_learned_potentials": {"cell_angstrom": [10.5, 10.5, 30.0], "elements": "O O Si O Si Si Si O O O O Si O O O O O O O Si O Si O Si O Si Si O O Si O Si O O O O O Si O O Si O Si Si O O Si O O O O Si Si O O O Si O Si O O O O O O O O Si O Si Si O Hf O O Hf O Hf O O Hf O Hf O O O O O Hf Hf O O Hf O O O O Hf O O Hf O O O O O O O Hf Hf O O O O Hf O Hf O Hf Hf O O Hf Hf Hf O O Hf O O Hf O Hf O O O O Hf O Hf O O O O O O La O O La O O La O O O La La O La La O La O", "tags": "01110001101101101001010101101101101111000100010111111011000110001001110122111111122221211221121121211211112212212122222112221121222221112211212111111111111111111111", "positions_angstrom": [[1.367, 3.552, 9.115], [1.811, 5.21, 11.325], [6.809, 4.967, 9.705], [3.549, 4.868, 13.402], [2.68, 0.043, 7.32], [1.785, 3.06, 7.619], [7.221, 2.867, 6.004], [5.251, 9.866, 12.841], [7.19, 8.625, 11.262], [1.906, 1.447, 7.552], [4.016, 0.644, 11.049], [6.005, 8.911, 13.962], [5.672, 4.278, 8.707], [7.832, 2.572, 12.972], [6.142, 7.449, 13.224], [3.459, 10.0, 8.666], [0.928, 5.293, 13.892], [0.466, 3.497, 6.694], [2.461, 7.602, 8.646], [8.379, 6.016, 16.143], [6.526, 1.433, 5.603], [1.564, 8.488, 13.046], [8.234, 2.994, 7.356], [7.615, 10.036, 10.608], [9.153, 5.465, 6.626], [7.001, 7.103, 11.859], [6.9, 2.434, 11.671], [6.089, 9.77, 6.837], [6.931, 0.956, 10.999], [4.004, 9.751, 11.848], [8.081, 5.749, 8.944], [0.171, 9.806, 10.865], [0.749, 2.978, 11.727], [5.876, 3.805, 6.217], [1.242, 4.851, 17.479], [0.419, 8.604, 11.923], [6.239, 6.114, 10.747], [1.786, 3.733, 10.658], [10.291, 7.312, 7.939], [7.688, 7.738, 7.414], [4.943, 3.433, 7.527], [9.162, 10.309, 10.964], [8.811, 6.591, 7.747], [9.366, 3.856, 6.474], [3.839, 0.305, 6.172], [3.877, 8.523, 10.81], [5.399, 0.698, 6.569], [3.287, 3.129, 10.718], [3.083, 3.732, 15.717], [8.374, 6.375, 12.22], [4.989, 8.974, 15.228], [2.175, 5.558, 12.91], [4.089, 4.769, 14.98], [5.242, 8.067, 8.627], [7.292, 3.684, 10.657], [2.433, 7.156, 12.942], [3.756, 8.474, 9.198], [8.5, 3.417, 5.084], [6.584, 8.789, 8.004], [0.357, 1.137, 13.806], [0.976, 8.786, 14.493], [1.533, 9.385, 7.023], [3.312, 3.668, 7.317], [7.314, 9.8, 9.053], [5.358, 2.565, 12.277], [0.505, 9.265, 9.416], [5.182, 1.82, 7.759], [1.184, 1.576, 12.53], [5.573, 4.154, 15.04], [3.905, 2.084, 11.768], [1.046, 8.33, 8.202], [1.127, 0.542, 11.264], [8.447, 9.605, 23.381], [4.949, 0.541, 24.909], [3.833, 6.195, 15.747], [10.218, 7.939, 20.734], [8.384, 9.348, 21.249], [4.945, 5.294, 19.749], [8.647, 4.718, 15.115], [5.026, 9.35, 21.291], [10.201, 2.577, 20.777], [10.194, 5.473, 23.1], [1.442, 4.354, 23.385], [3.197, 0.217, 23.097], [3.195, 5.464, 23.091], [9.911, 9.21, 19.166], [10.197, 0.222, 23.089], [10.212, 6.478, 19.26], [1.39, 5.303, 19.468], [6.697, 6.94, 24.482], [1.445, 0.539, 24.91], [1.495, 6.793, 20.921], [5.053, 0.085, 19.674], [1.442, 2.981, 24.86], [9.559, 7.135, 15.926], [3.407, 3.835, 19.092], [4.942, 2.983, 24.864], [3.257, 2.612, 17.321], [3.194, 2.939, 22.903], [8.621, 1.469, 16.0], [6.723, 2.668, 20.806], [8.444, 5.793, 24.916], [6.494, 6.552, 19.139], [1.534, 4.057, 21.15], [1.478, 9.261, 21.12], [6.67, 9.263, 19.172], [10.195, 8.196, 22.903], [6.696, 8.194, 22.899], [6.67, 7.938, 20.772], [10.196, 6.943, 24.488], [4.946, 5.791, 24.905], [4.93, 6.79, 21.126], [10.197, 2.946, 22.902], [4.556, 1.438, 16.368], [3.197, 6.938, 24.478], [3.196, 8.19, 22.894], [10.197, 1.689, 24.483], [6.698, 0.222, 23.092], [6.697, 1.687, 24.487], [3.179, 2.589, 20.778], [8.385, 6.84, 20.938], [8.447, 0.54, 24.909], [1.446, 9.604, 23.381], [3.196, 1.688, 24.488], [8.39, 5.341, 19.539], [4.882, 4.047, 21.294], [8.445, 8.235, 24.855], [3.194, 7.923, 20.761], [4.945, 8.232, 24.853], [8.448, 2.981, 24.857], [4.945, 4.35, 23.384], [6.697, 5.469, 23.093], [8.446, 4.356, 23.387], [3.672, 9.109, 19.168], [3.503, 1.292, 19.036], [8.412, 4.068, 21.23], [1.448, 8.233, 24.854], [4.947, 9.604, 23.381], [4.952, 1.539, 21.11], [8.393, 0.08, 19.613], [1.448, 5.792, 24.911], [1.443, 1.549, 20.708], [6.691, 2.942, 22.906], [10.118, 3.959, 19.338], [1.64, 1.552, 16.959], [6.956, 6.78, 16.161], [5.138, 7.584, 17.115], [8.461, 1.506, 21.089], [2.778, 1.868, 12.948], [1.472, 10.377, 18.863], [6.616, 4.06, 19.354], [7.369, 9.721, 14.296], [1.347, 6.759, 16.11], [8.558, 5.12, 17.524], [3.29, 6.41, 19.121], [2.729, 9.637, 12.872], [9.426, 10.057, 15.069], [6.597, 2.198, 15.091], [6.712, 1.277, 19.222], [10.028, 3.134, 17.086], [9.335, 4.54, 12.989], [9.859, 1.384, 18.94], [2.939, 10.386, 15.367], [2.241, 8.948, 16.849]]}, "structure_after_r2SCAN": {"cell_angstrom": [10.5, 10.5, 30.0], "elements": "O O Si O Si Si Si O O O O Si O O O O O O O Si O Si O Si O Si Si O O Si O Si O O O O O Si O O Si O Si Si O O Si O O O O Si Si O O O Si O Si O O O O O O O O Si O Si Si O Hf O O Hf O Hf O O Hf O Hf O O O O O Hf Hf O O Hf O O O O Hf O O Hf O O O O O O O Hf Hf O O O O Hf O Hf O Hf Hf O O Hf Hf Hf O O Hf O O Hf O Hf O O O O Hf O Hf O O O O O O La O O La O O La O O O La La O La La O La O", "tags": "01110001101101101001010101101101101111000100010111111011000110001001110122111111122221211221121121211211112212212122222112221121222221112211212111111111111111111111", "positions_angstrom": [[1.367, 3.552, 9.115], [1.914, 5.166, 11.278], [6.837, 4.917, 9.698], [3.613, 4.684, 13.309], [2.68, 0.043, 7.32], [1.785, 3.06, 7.619], [7.221, 2.867, 6.004], [5.184, 9.668, 12.976], [7.142, 8.55, 11.231], [1.906, 1.447, 7.552], [4.124, 0.544, 11.092], [6.097, 8.705, 13.963], [5.672, 4.278, 8.707], [7.926, 2.535, 12.898], [6.218, 7.264, 13.205], [3.459, 10.0, 8.666], [1.045, 5.176, 13.866], [0.466, 3.497, 6.694], [2.461, 7.602, 8.646], [8.466, 5.407, 16.21], [6.526, 1.433, 5.603], [1.621, 8.361, 13.102], [8.234, 2.994, 7.356], [7.62, 9.967, 10.621], [9.153, 5.465, 6.626], [7.052, 7.01, 11.818], [6.958, 2.396, 11.631], [6.089, 9.77, 6.837], [6.965, 0.89, 11.02], [4.007, 9.664, 11.896], [8.081, 5.749, 8.944], [0.199, 9.744, 10.9], [0.803, 2.949, 11.704], [5.876, 3.805, 6.217], [1.852, 4.16, 17.499], [0.443, 8.569, 12.007], [6.251, 6.032, 10.743], [1.848, 3.686, 10.642], [10.291, 7.312, 7.939], [7.688, 7.738, 7.414], [4.943, 3.433, 7.527], [9.168, 10.179, 11.024], [8.811, 6.591, 7.747], [9.366, 3.856, 6.474], [3.839, 0.305, 6.172], [3.867, 8.481, 10.808], [5.399, 0.698, 6.569], [3.317, 3.004, 10.633], [3.153, 3.201, 15.481], [8.46, 6.328, 12.125], [5.228, 8.615, 15.324], [2.276, 5.468, 12.871], [4.035, 4.42, 14.897], [5.242, 8.067, 8.627], [7.345, 3.607, 10.573], [2.53, 7.068, 12.887], [3.756, 8.474, 9.198], [8.5, 3.417, 5.084], [6.584, 8.789, 8.004], [0.393, 1.136, 13.747], [1.084, 8.56, 14.592], [1.533, 9.385, 7.023], [3.312, 3.668, 7.317], [7.314, 9.8, 9.053], [5.415, 2.558, 12.197], [0.505, 9.265, 9.416], [5.182, 1.82, 7.759], [1.255, 1.551, 12.492], [5.567, 3.992, 15.063], [3.972, 2.022, 11.73], [1.046, 8.33, 8.202], [1.148, 0.496, 11.245], [9.043, 8.963, 23.37], [5.545, -0.101, 24.897], [3.659, 5.799, 15.712], [10.836, 7.344, 20.697], [8.995, 8.729, 21.242], [5.571, 4.723, 19.756], [8.45, 4.128, 15.133], [5.586, 8.738, 21.262], [10.763, 1.984, 20.781], [10.79, 4.831, 23.088], [2.038, 3.712, 23.374], [3.793, -0.425, 23.085], [3.791, 4.822, 23.079], [10.502, 8.635, 19.15], [10.793, -0.42, 23.077], [10.862, 5.944, 19.123], [1.996, 4.677, 19.474], [7.292, 6.298, 24.47], [2.04, -0.103, 24.898], [2.101, 6.18, 20.892], [5.624, -0.469, 19.659], [2.038, 2.339, 24.848], [9.623, 6.429, 15.686], [3.929, 3.327, 19.106], [5.537, 2.341, 24.852], [3.547, 2.322, 17.234], [3.79, 2.297, 22.892], [8.909, 1.133, 16.038], [7.303, 2.07, 20.794], [9.039, 5.151, 24.904], [7.16, 5.942, 19.267], [2.122, 3.45, 21.155], [2.088, 8.653, 21.096], [7.264, 8.701, 19.221], [10.791, 7.554, 22.891], [7.291, 7.552, 22.887], [7.283, 7.348, 20.775], [10.792, 6.301, 24.476], [5.542, 5.149, 24.893], [5.504, 6.187, 21.133], [10.793, 2.304, 22.89], [4.86, 1.222, 16.247], [3.792, 6.296, 24.467], [3.792, 7.548, 22.883], [10.793, 1.047, 24.472], [7.293, -0.42, 23.08], [7.292, 1.045, 24.475], [3.766, 1.997, 20.747], [9.061, 6.243, 20.94], [9.043, -0.102, 24.898], [2.042, 8.962, 23.369], [3.792, 1.046, 24.476], [8.972, 4.772, 19.55], [5.485, 3.43, 21.265], [9.041, 7.593, 24.843], [3.795, 7.34, 20.745], [5.541, 7.59, 24.841], [9.044, 2.339, 24.846], [5.541, 3.708, 23.373], [7.292, 4.827, 23.082], [9.042, 3.714, 23.375], [4.259, 8.54, 19.116], [4.086, 0.786, 18.967], [8.982, 3.456, 21.219], [2.044, 7.591, 24.842], [5.543, 8.962, 23.369], [5.521, 0.926, 21.111], [8.964, -0.523, 19.624], [2.044, 5.15, 24.899], [2.021, 0.97, 20.702], [7.287, 2.3, 22.894], [10.696, 3.412, 19.372], [2.065, 1.042, 16.98], [7.054, 6.114, 16.457], [5.106, 7.072, 17.11], [9.04, 0.891, 21.104], [2.838, 1.811, 12.889], [2.044, 9.853, 18.886], [7.212, 3.454, 19.327], [7.446, 9.546, 14.163], [1.34, 6.371, 16.325], [9.072, 4.563, 17.509], [3.916, 5.866, 19.078], [2.705, 9.582, 12.894], [9.538, 9.945, 14.746], [6.884, 2.21, 15.148], [7.291, 0.7, 19.23], [10.482, 2.505, 17.141], [9.401, 4.546, 13.1], [10.406, 0.83, 18.935], [3.269, 10.013, 15.41], [2.646, 8.425, 16.864]]}, "run_times": ["melt and quench of 2 cells with the learned potential PET-MAD, 64 runs (164 atoms): 2,375 to 5,383 s each on 4 vCPUs (AMD EPYC, Intel Xeon).", "r²SCAN relaxation, 128 runs (164 atoms): 133 to 978 s each on 16 vCPUs (AMD EPYC, Intel Xeon).", "HSE06 single point, 4 runs (164 atoms): 462 to 799 s each on 16 vCPUs (AMD EPYC, Intel Xeon)."]}